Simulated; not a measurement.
{"formula": "La3Co2Ni4", "space_group": "C2/m", "property": "Bader charges", "method": {"name": "r²SCAN, with Bader's analysis of the density", "program": "our DFT code", "known_error": "In our tests on over 100 crystals, our DFT code's and VASP's mean charges of an element differed by 0.01 e in the median, and by about 0.3 e at most, in perchlorates, where our DFT code's match a calculation with all the electrons."}, "notes": ["A Bader charge is not an oxidation state: in a salt it's usually smaller, and in an alloy it also counts how the atoms share the space.", "Our own script averages the atoms' charges, and gives any maximum of the density on a bond between two like atoms of a non-metal or metalloid to those atoms.", "Electrons between the atoms, as in an electride, count as an atom's unless the density has a maximum there.", "The remaining notes are on the crystal's structure and ground state.", "r²SCAN puts the magnetic metals Cr, Fe and Co too low in energy beside many of their compounds, so one that has been made can seem unstable, most of all where that element is among its competing phases.", "r²SCAN can give a metal moments that are too large, or that the real one lacks, and can choose the wrong order."], "values": {"mean_charges_e": {"La": 1.42, "Co": -0.56, "Ni": -0.78}, "mean_basin_volumes_Å3": {"La": 22.0, "Co": 17.8, "Ni": 18.4}}, "structure": {"cell": {"a": 10.827, "b": 4.038, "c": 8.122, "beta": 99.58}, "sites": [["La", "2a", 0, 0, 0], ["La", "4i", 0.3334, 0, 0.3291], ["Co", "4i", 0.3924, 0, 0.716], ["Ni", "4i", 0.0583, 0, 0.3843], ["Ni", "4i", 0.2794, 0, 0.9428]], "relaxed_in": "r²SCAN", "starting_structure": "a calculated one from the Alexandria database"}, "ground_state": {"method": "r²SCAN", "program": "our DFT code", "energy_above_hull_meV_per_atom": 80, "magnetic_order": "antiferromagnetic"}, "run_times": {"this_property": ["Our DFT code, r²SCAN single point with Bader charges (18 atoms, 240 k-points, spin-polarised): 76 s on 16 vCPUs (AMD EPYC)."]}}